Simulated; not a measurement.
{"material": "TiC on O-terminated diamond(110)", "family": "contacts to diamond", "design": {"semiconductor": "diamond", "face": "(110)", "contact": "TiC", "termination": "O"}, "name": "TiC on O-terminated diamond(110)", "semiconductor": "diamond", "semiconductor_face": "(110)", "contact": "TiC", "contact_structure": "rock salt", "contact_space_group": "Fm-3m", "spin": "none, so any magnetic order is left out", "terminating_element": "O", "segregated_element": null, "method": "Periodic cells of alternating semiconductor and contact, each with two interfaces and its own orientation of the contact, which takes the strain. The learned potential PET-MAD chose each cell's endings and arrangement. Our DFT code then relaxed all but the semiconductor's middle in r²SCAN (PAW, 480 eV). A barrier joins r²SCAN's Fermi level to the bulk's HSE06 band edges through the electrostatic potential in that middle, with spin–orbit coupling in the valence edge. It and the interface energy are means of the cell's two interfaces. The interface energy is against the bulk semiconductor and the strained contact, whose strain energy is the learned potential's, at the chemical potentials given, which are in the middle of any range that is left free, and against the pure element for any added atoms. That with no reservoir has each cell at the potentials that favour it least, of those that the two crystals allow. A relaxation has settled once its forces are under 0.12 eV/Å and the next step promises under 0.03 eV, or once they are under 0.35 eV/Å and two steps have gained under 0.03 eV.", "check_against_measurements": {"summary": "This method failed its comparison with measurements on such contacts. Against published hole barriers of 38 contacts on bare or terminated diamond, it was 0.62 eV off (root mean square), and 0.31 eV too high on average. The difference between two contacts or terminations was 0.66 eV off, which ties with the 0.67 eV of predicting none. Compounds and interface energies are unchecked. That comparison came before terminated faces were made to keep their order, and a rerun of most of those cases was no better. The calculated gap is 5.30 eV, against a measured 5.47 (as quoted by Baumann and Nemanich, Journal of Applied Physics 83, 2072, 1998). So these values are this method's, and aren't known to be a real contact's.", "properties": {}}, "notes": ["with one cell, the barrier is that of the arrangement found, and another search could give a different one", "the interface energy includes the added atoms' binding, against their own gas or crystal, so it can be negative", "every interface is clean and at 0 K; the search lets the outer 3 to 4 Å of each crystal mix, which for a reactive metal can take up most or all of the contact, as that may be only 11 Å thick", "the search is short and can miss the lowest arrangement, and the barriers have no image lowering or band bending", "the k-mesh is shifted to leave out the zone's centre, so states at a band's very edge aren't sampled; a negative barrier means that the Fermi level lies in the band, and its size is rough", "VASP supplied the band edges' small steps from the k-mesh to the true extrema, and the spin–orbit shift", "each face has one terminating atom for each of its outer atoms, and the search favoured arrangements that keep that layer on it under the contact"], "electron_barrier_eV": 3.61, "hole_barrier_eV": 1.69, "hse06_band_gap_eV": 5.3, "interface_energy_J_per_m2": -2.7, "interface_energy_with_no_reservoir_J_per_m2": -2.7, "values_are": "means over the cells", "cells_without_a_result": 0, "barrier_standard_error_eV": 0.52, "barrier_standard_error_is": "from the 0.52 eV by which such a contact's cells usually scatter", "chemical_potentials_against_the_elements_eV": {"C": 0.0, "Ti": -2.09}, "cells": [{"contact_face": "(111)", "contact_strains_percent": [-5.0, -6.9], "area_angstrom2": 35.9, "formula": "C145O16Ti30", "electron_barrier_eV": 3.61, "hole_barrier_eV": 1.69, "interface_energy_J_per_m2": -2.7, "k_mesh": [6, 4, 1], "largest_force_eV_per_angstrom": 0.238, "relaxation_settled": true, "thickest_mixed_layer_angstrom": 0.0, "contact_atoms": 55, "contact_atoms_over_3.6_angstrom_from_the_semiconductors": 45, "structure_from_the_learned_potential": {"lattice_angstrom": [[-5.035, 0.0, 0.0], [-2.518, -7.121, 0.0], [1.644, 0.715, 35.887]], "species": ["Ti", "Ti", "Ti", "Ti", "Ti", "C", "C", "C", "C", "C", "Ti", "Ti", "Ti", "Ti", "Ti", "O", "O", "O", "O", "O", "O", "O", "O", "C", "C", "C", "C", "C", "C", "C", "C", "C", "C", "C", "C", "C", "C", "C", "C", "C", "C", "C", "C", "C", "C", "C", "C", "C", "C", "C", "C", "C", "C", "C", "C", "C", "C", "C", "C", "C", "C", "C", "C", "C", "C", "C", "C", "C", "C", "C", "C", "C", "C", "C", "C", "C", "C", "C", "C", "C", "C", "C", "C", "C", "C", "C", "C", "C", "C", "C", "C", "C", "C", "C", "C", "C", "C", "C", "C", "C", "C", "C", "C", "C", "C", "C", "C", "C", "C", "C", "C", "C", "C", "C", "C", "C", "C", "C", "C", "C", "C", "C", "C", "C", "C", "C", "C", "C", "C", "C", "C", "C", "C", "C", "C", "C", "C", "C", "C", "C", "C", "C", "C", "O", "O", "O", "O", "O", "O", "O", "O", "Ti", "Ti", "Ti", "Ti", "Ti", "C", "C", "C", "C", "C", "Ti", "Ti", "Ti", "Ti", "Ti", "C", "C", "C", "C", "C", "Ti", "Ti", "Ti", "Ti", "Ti", "C", "C", "C", "C", "C", "Ti", "Ti", "Ti", "Ti", "Ti", "C", "C", "C", "C", "C"], "cartesian_positions_angstrom": [[-0.832, -1.933, -14.729], [-3.355, -0.502, -14.705], [-3.352, -3.355, -14.693], [-3.349, -6.198, -14.688], [-5.87, -4.781, -14.679], [-4.198, -1.933, -13.437], [-1.659, -0.499, -13.368], [-4.198, -4.763, -13.354], [-6.72, -6.225, -13.349], [-1.667, -3.354, -13.331], [-2.5, -1.873, -12.183], [-5.034, -6.193, -12.129], [-5.02, -0.602, -12.128], [-5.024, -3.289, -12.123], [-2.514, -4.791, -12.099], [-1.116, -1.982, -10.913], [-3.903, -1.982, -10.908], [-3.778, -5.552, -10.809], [-6.278, -5.544, -10.81], [-2.519, -0.306, -10.675], [-2.507, -3.683, -10.505], [-5.025, -0.064, -10.357], [-5.022, -3.705, -10.351], [-3.791, -1.732, -9.471], [-1.224, -1.732, -9.477], [-2.509, -0.895, -9.457], [-3.758, -5.283, -9.427], [-6.292, -5.275, -9.427], [-2.509, -4.408, -9.368], [-5.024, -0.876, -9.322], [-5.025, -4.459, -9.306], [-3.765, -2.685, -8.214], [-3.766, -6.248, -8.209], [-5.032, -7.114, -8.208], [-1.241, -2.686, -8.216], [-6.296, -6.251, -8.209], [-2.505, -3.541, -8.156], [-5.018, -3.559, -8.125], [0.003, 0.002, -8.122], [-3.767, -1.77, -6.946], [-2.508, -0.886, -6.94], [-1.248, -1.771, -6.942], [-6.288, -5.341, -6.929], [-3.773, -5.341, -6.929], [-2.513, -4.45, -6.92], [-5.025, -0.879, -6.898], [-5.03, -4.445, -6.896], [-3.771, -2.668, -5.677], [-5.027, -7.121, -5.672], [-6.286, -6.231, -5.67], [-1.258, -2.669, -5.676], [-2.513, -3.564, -5.663], [-3.766, -6.232, -5.669], [-5.034, -3.56, -5.653], [0.01, -0.003, -5.648], [-3.773, -1.781, -4.409], [-2.518, -0.894, -4.41], [-6.288, -5.338, -4.408], [-2.511, -4.454, -4.407], [-1.258, -1.776, -4.414], [-3.771, -5.336, -4.407], [-5.03, -4.452, -4.403], [-5.031, -0.894, -4.401], [-5.036, -3.561, -3.147], [-6.294, -6.231, -3.147], [-2.518, -3.561, -3.147], [-3.777, -6.231, -3.147], [-2.518, 0.0, -3.147], [-3.777, -2.67, -3.147], [0.0, 0.0, -3.147], [-1.259, -2.67, -3.147], [-3.777, -1.78, -1.888], [-5.036, -4.451, -1.888], [-1.259, -1.78, -1.888], [-2.518, -4.451, -1.888], [-3.777, -5.341, -1.888], [-2.518, -0.89, -1.888], [-6.294, -5.341, -1.888], [-5.036, -0.89, -1.888], [-2.518, 0.0, -0.629], [-3.777, -2.67, -0.629], [0.0, 0.0, -0.629], [-1.259, -2.67, -0.629], [-2.518, -3.561, -0.629], [-3.777, -6.231, -0.629], [-5.036, -3.561, -0.629], [-6.294, -6.231, -0.629], [-3.777, -5.341, 0.629], [-2.518, -0.89, 0.629], [-6.294, -5.341, 0.629], [-5.036, -0.89, 0.629], [-1.259, -1.78, 0.629], [-2.518, -4.451, 0.629], [-3.777, -1.78, 0.629], [-5.036, -4.451, 0.629], [-2.518, -3.561, 1.888], [-3.777, -6.231, 1.888], [-5.036, -3.561, 1.888], [-6.294, -6.231, 1.888], [0.0, 0.0, 1.888], [-1.259, -2.67, 1.888], [-2.518, 0.0, 1.888], [-3.777, -2.67, 1.888], [-1.259, -1.78, 3.147], [-2.518, -4.451, 3.147], [-3.777, -1.78, 3.147], [-5.036, -4.451, 3.147], [-6.294, -5.341, 3.147], [-5.036, -0.89, 3.147], [-3.777, -5.341, 3.147], [-2.518, -0.89, 3.147], [-2.518, -3.566, 4.406], [-2.515, -7.122, 4.394], [-5.028, -7.124, 4.398], [-6.287, -6.242, 4.411], [-3.776, -6.241, 4.411], [-1.261, -2.675, 4.414], [-3.774, -2.672, 4.411], [-5.034, -3.557, 4.421], [-2.513, -4.456, 5.648], [-5.034, -0.887, 5.637], [-2.512, -0.887, 5.659], [-1.252, -1.782, 5.672], [-3.773, -1.778, 5.673], [-3.774, -5.339, 5.674], [-6.288, -5.344, 5.683], [-5.035, -4.454, 5.686], [-2.507, -3.563, 6.86], [-2.512, -7.116, 6.863], [-5.027, -7.099, 6.9], [-3.759, -2.686, 6.954], [-5.026, -3.552, 6.948], [-3.766, -6.242, 6.956], [-1.259, -2.69, 6.955], [-6.293, -6.245, 6.962], [-5.029, -0.896, 8.041], [-2.515, -4.428, 8.068], [-2.509, -0.84, 8.117], [-3.761, -1.712, 8.177], [-1.26, -1.718, 8.168], [-5.028, -4.448, 8.201], [-3.747, -5.286, 8.214], [-6.315, -5.281, 8.216], [-5.03, -0.151, 9.097], [-2.522, -3.612, 9.101], [-2.516, -0.112, 9.254], [-5.03, -3.859, 9.418], [-3.773, -1.973, 9.559], [-1.236, -1.97, 9.556], [-3.631, -5.545, 9.654], [-6.414, -5.538, 9.652], [-2.504, -1.221, 10.843], [-2.514, -6.843, 10.866], [-2.52, -4.157, 10.868], [-5.023, -2.627, 10.874], [-5.039, -5.427, 10.928], [-5.871, -6.906, 12.075], [-3.336, -2.657, 12.092], [-0.82, -1.196, 12.098], [-5.88, -4.053, 12.11], [-3.338, -5.487, 12.177], [-4.187, -1.215, 13.42], [-1.673, -2.631, 13.43], [-4.187, -6.909, 13.435], [-4.184, -4.057, 13.449], [-6.707, -5.487, 13.471], [-2.516, -6.915, 14.719], [-5.032, -5.486, 14.728], [-2.514, -4.058, 14.724], [-5.036, -2.634, 14.715], [-2.52, -1.214, 14.715], [-3.362, -2.636, 16.018], [-0.846, -1.213, 16.016], [-5.879, -6.911, 16.02], [-3.359, -5.486, 16.025], [-5.877, -4.06, 16.023], [-4.208, -1.215, 17.313], [-4.207, -6.912, 17.314], [-6.722, -5.487, 17.316], [-4.205, -4.062, 17.315], [-1.689, -2.639, 17.314], [-2.532, -4.062, 18.613], [-5.052, -2.64, 18.609], [-2.536, -1.214, 18.605], [-2.535, -6.909, 18.608], [-5.05, -5.486, 18.612], [-3.379, -2.644, 19.91], [-0.863, -1.216, 19.902], [-5.898, -6.909, 19.905], [-3.376, -5.484, 19.914], [-5.892, -4.065, 19.914]]}, "structure_relaxed_in_r2scan": {"lattice_angstrom": [[-5.035, 0.0, 0.0], [-2.518, -7.121, 0.0], [1.654, 0.717, 35.783]], "species": ["Ti", "Ti", "Ti", "Ti", "Ti", "C", "C", "C", "C", "C", "Ti", "Ti", "Ti", "Ti", "Ti", "O", "O", "O", "O", "O", "O", "O", "O", "C", "C", "C", "C", "C", "C", "C", "C", "C", "C", "C", "C", "C", "C", "C", "C", "C", "C", "C", "C", "C", "C", "C", "C", "C", "C", "C", "C", "C", "C", "C", "C", "C", "C", "C", "C", "C", "C", "C", "C", "C", "C", "C", "C", "C", "C", "C", "C", "C", "C", "C", "C", "C", "C", "C", "C", "C", "C", "C", "C", "C", "C", "C", "C", "C", "C", "C", "C", "C", "C", "C", "C", "C", "C", "C", "C", "C", "C", "C", "C", "C", "C", "C", "C", "C", "C", "C", "C", "C", "C", "C", "C", "C", "C", "C", "C", "C", "C", "C", "C", "C", "C", "C", "C", "C", "C", "C", "C", "C", "C", "C", "C", "C", "C", "C", "C", "C", "C", "C", "C", "O", "O", "O", "O", "O", "O", "O", "O", "Ti", "Ti", "Ti", "Ti", "Ti", "C", "C", "C", "C", "C", "Ti", "Ti", "Ti", "Ti", "Ti", "C", "C", "C", "C", "C", "Ti", "Ti", "Ti", "Ti", "Ti", "C", "C", "C", "C", "C", "Ti", "Ti", "Ti", "Ti", "Ti", "C", "C", "C", "C", "C"], "cartesian_positions_angstrom": [[-0.843, -1.911, -14.717], [-3.359, -0.483, -14.7], [-3.357, -3.334, -14.685], [-3.357, -6.175, -14.682], [-5.878, -4.761, -14.675], [-4.221, -1.911, -13.402], [-1.655, -0.475, -13.36], [-4.21, -4.735, -13.331], [-6.732, -6.21, -13.335], [-1.666, -3.337, -13.328], [-2.492, -1.86, -12.201], [-5.036, -6.175, -12.119], [-5.01, -0.566, -12.096], [-5.031, -3.286, -12.08], [-2.517, -4.765, -12.104], [-1.139, -1.961, -10.932], [-3.908, -1.966, -10.934], [-3.795, -5.528, -10.828], [-6.292, -5.511, -10.829], [-2.545, -0.279, -10.679], [-2.518, -3.666, -10.506], [-5.042, -0.052, -10.335], [-5.032, -3.653, -10.311], [-3.797, -1.74, -9.466], [-1.237, -1.73, -9.469], [-2.524, -0.889, -9.466], [-3.762, -5.285, -9.435], [-6.305, -5.272, -9.436], [-2.52, -4.4, -9.375], [-5.033, -0.886, -9.325], [-5.032, -4.457, -9.301], [-3.782, -2.686, -8.209], [-3.767, -6.252, -8.215], [-5.033, -7.114, -8.209], [-1.256, -2.688, -8.216], [-6.297, -6.25, -8.215], [-2.52, -3.538, -8.157], [-5.034, -3.564, -8.114], [0.004, -0.007, -8.124], [-3.779, -1.773, -6.939], [-2.519, -0.892, -6.941], [-1.259, -1.775, -6.942], [-6.292, -5.339, -6.931], [-3.775, -5.34, -6.932], [-2.516, -4.448, -6.923], [-5.037, -0.886, -6.895], [-5.033, -4.449, -6.893], [-3.774, -2.668, -5.668], [-5.036, -7.12, -5.678], [-6.294, -6.233, -5.668], [-1.26, -2.672, -5.67], [-2.518, -3.562, -5.665], [-3.778, -6.233, -5.668], [-5.033, -3.561, -5.653], [-0.001, -0.002, -5.649], [-3.773, -1.777, -4.406], [-2.515, -0.887, -4.413], [-6.294, -5.339, -4.407], [-2.518, -4.448, -4.406], [-1.26, -1.78, -4.409], [-3.778, -5.339, -4.406], [-5.036, -4.446, -4.401], [-5.035, -0.891, -4.4], [-5.036, -3.561, -3.147], [-6.294, -6.231, -3.147], [-2.518, -3.561, -3.147], [-3.777, -6.231, -3.147], [-2.518, 0.0, -3.147], [-3.777, -2.67, -3.147], [0.0, 0.0, -3.147], [-1.259, -2.67, -3.147], [-3.777, -1.78, -1.888], [-5.036, -4.451, -1.888], [-1.259, -1.78, -1.888], [-2.518, -4.451, -1.888], [-3.777, -5.341, -1.888], [-2.518, -0.89, -1.888], [-6.294, -5.341, -1.888], [-5.036, -0.89, -1.888], [-2.518, 0.0, -0.629], [-3.777, -2.67, -0.629], [0.0, 0.0, -0.629], [-1.259, -2.67, -0.629], [-2.518, -3.561, -0.629], [-3.777, -6.231, -0.629], [-5.036, -3.561, -0.629], [-6.294, -6.231, -0.629], [-3.777, -5.341, 0.629], [-2.518, -0.89, 0.629], [-6.294, -5.341, 0.629], [-5.036, -0.89, 0.629], [-1.259, -1.78, 0.629], [-2.518, -4.451, 0.629], [-3.777, -1.78, 0.629], [-5.036, -4.451, 0.629], [-2.518, -3.561, 1.888], [-3.777, -6.231, 1.888], [-5.036, -3.561, 1.888], [-6.294, -6.231, 1.888], [0.0, 0.0, 1.888], [-1.259, -2.67, 1.888], [-2.518, 0.0, 1.888], [-3.777, -2.67, 1.888], [-1.259, -1.78, 3.147], [-2.518, -4.451, 3.147], [-3.777, -1.78, 3.147], [-5.036, -4.451, 3.147], [-6.294, -5.341, 3.147], [-5.036, -0.89, 3.147], [-3.777, -5.341, 3.147], [-2.518, -0.89, 3.147], [-2.519, -3.565, 4.394], [-2.518, -7.121, 4.392], [-5.037, -7.12, 4.403], [-6.294, -6.229, 4.412], [-3.778, -6.23, 4.41], [-1.26, -2.673, 4.412], [-3.777, -2.672, 4.415], [-5.036, -3.562, 4.414], [-2.515, -4.446, 5.64], [-5.033, -0.884, 5.634], [-2.517, -0.886, 5.66], [-1.256, -1.777, 5.675], [-3.776, -1.775, 5.677], [-3.775, -5.331, 5.679], [-6.293, -5.334, 5.684], [-5.035, -4.449, 5.683], [-2.514, -3.563, 6.864], [-2.515, -7.122, 6.856], [-5.028, -7.101, 6.897], [-3.767, -2.686, 6.959], [-5.03, -3.551, 6.952], [-3.769, -6.244, 6.951], [-1.26, -2.69, 6.959], [-6.291, -6.248, 6.956], [-5.037, -0.892, 8.042], [-2.517, -4.45, 8.06], [-2.513, -0.838, 8.118], [-3.765, -1.707, 8.178], [-1.27, -1.722, 8.178], [-5.027, -4.452, 8.205], [-3.753, -5.303, 8.212], [-6.314, -5.294, 8.215], [-5.036, -0.086, 9.049], [-2.507, -3.625, 9.078], [-2.521, -0.108, 9.25], [-5.009, -3.843, 9.419], [-3.778, -1.95, 9.572], [-1.238, -1.973, 9.571], [-3.643, -5.534, 9.68], [-6.411, -5.525, 9.679], [-2.515, -1.21, 10.847], [-2.516, -6.856, 10.822], [-2.539, -4.136, 10.841], [-5.03, -2.622, 10.86], [-5.056, -5.423, 10.947], [-5.882, -6.902, 12.069], [-3.335, -2.652, 12.076], [-0.819, -1.178, 12.075], [-5.893, -4.039, 12.109], [-3.328, -5.475, 12.146], [-4.189, -1.204, 13.417], [-1.673, -2.619, 13.425], [-4.19, -6.899, 13.426], [-4.19, -4.047, 13.443], [-6.705, -5.476, 13.46], [-2.519, -6.9, 14.684], [-5.032, -5.472, 14.692], [-2.517, -4.044, 14.692], [-5.036, -2.62, 14.681], [-2.518, -1.198, 14.684], [-3.362, -2.621, 15.981], [-0.847, -1.197, 15.98], [-5.88, -6.896, 15.984], [-3.358, -5.47, 15.988], [-5.878, -4.043, 15.987], [-4.209, -1.196, 17.262], [-4.207, -6.893, 17.262], [-6.722, -5.468, 17.265], [-4.205, -4.043, 17.263], [-1.689, -2.621, 17.264], [-2.532, -4.042, 18.547], [-5.051, -2.621, 18.54], [-2.538, -1.194, 18.539], [-2.534, -6.89, 18.538], [-5.05, -5.465, 18.544], [-3.377, -2.623, 19.841], [-0.863, -1.194, 19.833], [-5.894, -6.888, 19.837], [-3.378, -5.463, 19.844], [-5.894, -4.041, 19.844]]}}], "run_times": ["structure search with the learned potential PET-MAD, 3 runs (141 to 191 atoms): 1,167 to 1,382 s each on 16 vCPUs (AMD EPYC, Intel Xeon).", "r²SCAN relaxation in our DFT code (191 atoms): 889 s on 16 vCPUs (Intel Xeon).", "r²SCAN single point in our DFT code (191 atoms): 313 s on 16 vCPUs (AMD EPYC)."]}